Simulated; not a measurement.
{"material": "amorphous W₆₁Si₃₉", "family": "amorphous metals", "design": {"base": "W", "second": "Si", "second_percent": 39, "third": null, "third_percent": 0, "fourth": null, "fourth_percent": 0}, "nominal_atomic_percent": {"Si": 39.0, "W": 61.0}, "method": "One cell of this glass, which learned potentials quenched from the melt and DFT then relaxed. One cell's values scatter about the glass's. So fast a quench leaves more disorder than a real glass has, and the composition may really crystallise or unmix. VASP then calculated the cells in r²SCAN at one k-point, without spin. A cell counts as relaxed if no force is over 0.15 eV/Å. For the moduli, our DFT code relaxed the atoms of this cell further, to a tolerance of 0.01 eV/Å, in r²SCAN at one k-point, at VASP's volume and with spin treated as in VASP. No atom moved by more than 0.05 Å. Our DFT code then relaxed the atoms again under each of six strains, at ±1%. A cell gives no moduli if an atom then moves by over 0.15 Å. One k-point is coarse for a metal, so a finer mesh could move the moduli either way. The moduli are Voigt's averages, an upper bound. Neighbours are counted within the mean of their solid-angle shells, and their means are over the atoms. The mean bond length averages each kind of bond's median. The formation energy is from the elements' crystals and molecules, whose runs had their own cutoff and k-meshes, with no correction.", "check_against_measurements": {"summary": "Against measurements on amorphous metals, this method's mean error, and its root-mean-square error in a change, were: density 3% high and 9% (31 cases); Young's modulus 9% low and 17% (58 cases, and 2 with no value). Over amorphous materials of all sorts, they were 1% high and 2% for 50 bond lengths, and 1% high and 13% for 53 coordination numbers. No formation energy or thermal conductivity was compared. Magnetisations were compared almost only for alloys rich in Fe, Co and Ni. The spins start parallel, so a dilute alloy can keep a moment here and really be no ferromagnet, as Co₄₅Y₅₅ did, with 0.12 T. Moduli for which DFT relaxed the atoms under strain, as here, weren't compared with measurements. In those that were, a learned potential proposed how the atoms shift, which relaxes them less fully, and so gives stiffer values. So this record's method is probably further below measured moduli, on average, than that comparison shows.", "properties": {"density": {"bar": "missed, with an error in a change of 9%, against a bar of 5.5% and 80% for predicting no change", "least_change_taken_as_resolved": "10%"}, "Young's modulus": {"bar": "unchecked", "least_change_taken_as_resolved": "22%"}}}, "atoms_in_the_cell": {"Si": 39, "W": 61}, "density_g_per_cm3": 13.746, "youngs_modulus_gpa": 183.056, "mean_coordination": 12.16, "mean_bond_length_angstrom": 2.767, "formation_energy_ev_per_atom": 0.127, "bulk_modulus_gpa": 237.12, "shear_modulus_gpa": 66.744, "failures": [], "structure_from_the_learned_potential": {"cubic_cell_side_angstrom": 11.413, "positions_angstrom": {"Si": [[10.117, 5.383, 10.258], [2.883, 4.725, 4.818], [6.313, 6.913, 0.709], [0.848, 8.244, 3.602], [3.64, 0.345, 9.873], [7.73, 9.06, 11.278], [7.496, 0.184, 7.986], [5.197, 4.078, 10.226], [8.372, 8.206, 4.745], [8.848, 1.217, 3.207], [9.034, 5.212, 8.037], [4.318, 6.206, 2.872], [5.686, 6.316, 8.584], [1.409, 10.446, 2.064], [10.713, 10.697, 5.65], [1.528, 9.466, 5.789], [1.136, 1.275, 8.603], [5.777, 0.34, 1.407], [7.073, 4.826, 6.25], [1.005, 3.68, 1.428], [2.765, 10.267, 7.695], [10.338, 3.502, 6.432], [4.635, 6.014, 6.023], [11.148, 5.771, 1.031], [2.355, 1.418, 1.706], [0.407, 5.512, 4.763], [4.102, 3.61, 6.707], [7.379, 9.082, 8.77], [0.118, 8.889, 10.076], [7.825, 3.604, 2.378], [10.407, 10.062, 0.912], [1.212, 4.262, 9.339], [3.569, 6.874, 9.687], [10.429, 0.983, 10.93], [4.364, 11.082, 3.219], [1.531, 0.453, 3.834], [9.179, 9.676, 7.204], [8.398, 1.512, 9.946], [5.686, 0.247, 5.412]], "W": [[3.686, 1.78, 4.586], [10.242, 6.996, 3.054], [5.167, 10.44, 8.288], [0.281, 10.2, 8.034], [10.739, 1.624, 4.77], [10.083, 0.859, 7.661], [2.959, 4.729, 11.241], [1.011, 8.269, 1.012], [1.481, 0.53, 6.186], [6.156, 2.455, 6.101], [7.087, 10.462, 3.602], [9.825, 7.708, 0.016], [0.194, 5.577, 7.338], [1.067, 6.586, 10.299], [8.508, 5.596, 1.011], [7.742, 4.134, 9.985], [1.018, 11.034, 11.009], [8.303, 0.47, 5.603], [2.7, 9.187, 9.966], [7.492, 7.162, 6.984], [5.429, 8.472, 10.264], [6.878, 2.441, 0.363], [10.071, 7.588, 8.445], [7.806, 6.773, 9.822], [9.441, 5.855, 5.58], [4.338, 8.095, 7.366], [11.163, 1.176, 2.014], [9.733, 3.177, 0.467], [5.774, 9.235, 1.587], [2.398, 7.155, 5.386], [10.459, 3.107, 9.067], [8.078, 8.253, 2.225], [3.586, 10.444, 0.741], [10.883, 8.142, 5.767], [6.445, 11.149, 10.501], [3.519, 3.649, 2.502], [5.901, 1.922, 9.064], [2.999, 5.401, 7.918], [8.415, 3.279, 4.745], [3.579, 7.32, 0.677], [9.758, 10.072, 3.427], [7.617, 5.886, 3.607], [1.74, 5.946, 2.609], [1.545, 7.855, 7.951], [10.324, 4.129, 3.042], [1.315, 3.003, 3.856], [4.252, 2.034, 0.258], [3.322, 8.623, 3.038], [1.508, 3.154, 6.631], [1.198, 2.238, 10.878], [6.297, 1.771, 3.327], [3.926, 1.157, 7.243], [9.361, 10.416, 9.83], [8.316, 0.137, 1.091], [5.61, 7.769, 4.434], [3.272, 2.82, 9.145], [5.619, 4.56, 1.319], [6.709, 9.56, 6.316], [3.93, 9.969, 5.443], [5.434, 4.369, 4.322], [8.115, 2.76, 7.662]]}}, "structure_relaxed_by_dft": {"cubic_cell_side_angstrom": 11.414, "positions_angstrom": {"Si": [[10.08, 5.384, 10.284], [2.907, 4.715, 4.833], [6.251, 6.92, 0.654], [0.861, 8.201, 3.629], [3.696, 0.408, 9.916], [7.712, 9.01, 11.283], [7.426, 0.239, 7.917], [5.226, 4.081, 10.178], [8.423, 8.285, 4.781], [8.873, 1.277, 3.2], [8.994, 5.218, 8.062], [4.25, 6.209, 2.928], [5.57, 6.247, 8.579], [1.224, 10.438, 2.139], [10.746, 10.708, 5.63], [1.529, 9.448, 5.813], [1.057, 1.361, 8.615], [5.852, 0.29, 1.423], [7.026, 4.734, 6.259], [0.978, 3.693, 1.408], [2.791, 10.286, 7.703], [10.387, 3.538, 6.436], [4.883, 5.989, 6.063], [11.069, 5.704, 1.016], [2.489, 1.389, 1.913], [0.418, 5.568, 4.79], [4.107, 3.585, 6.617], [7.452, 9.068, 8.727], [0.089, 8.875, 10.062], [7.723, 3.719, 2.47], [10.382, 10.048, 0.889], [1.251, 4.28, 9.402], [3.524, 6.903, 9.67], [10.466, 1.05, 10.921], [4.274, 11.021, 3.178], [1.458, 0.483, 3.868], [9.208, 9.726, 7.161], [8.387, 1.492, 9.93], [5.677, 0.188, 5.219]], "W": [[3.654, 1.691, 4.515], [10.222, 6.999, 3.013], [5.174, 10.424, 8.351], [0.335, 10.23, 8.046], [10.721, 1.648, 4.786], [10.059, 0.846, 7.693], [3.006, 4.707, 11.235], [0.958, 8.263, 1.046], [1.504, 0.52, 6.23], [6.16, 2.322, 6.147], [7.242, 10.424, 3.539], [9.789, 7.677, 11.407], [0.175, 5.566, 7.437], [1.059, 6.598, 10.36], [8.388, 5.592, 0.998], [7.784, 4.063, 9.974], [0.991, 11.007, 11.049], [8.317, 0.464, 5.594], [2.71, 9.233, 9.96], [7.284, 7.119, 6.905], [5.452, 8.418, 10.187], [6.942, 2.464, 0.427], [9.998, 7.599, 8.389], [7.719, 6.72, 9.795], [9.388, 5.896, 5.633], [4.305, 8.11, 7.314], [11.18, 1.234, 2.042], [9.804, 3.243, 0.554], [5.732, 9.23, 1.574], [2.485, 7.154, 5.372], [10.49, 3.131, 9.105], [7.997, 8.118, 2.234], [3.514, 10.468, 0.747], [10.899, 8.147, 5.756], [6.546, 11.104, 10.5], [3.479, 3.723, 2.478], [5.926, 1.918, 9.11], [3.097, 5.358, 7.92], [8.431, 3.28, 4.774], [3.6, 7.323, 0.649], [9.869, 10.072, 3.374], [7.501, 5.962, 3.729], [1.701, 5.914, 2.501], [1.56, 7.819, 7.964], [10.299, 4.19, 3.085], [1.298, 3.072, 3.851], [4.299, 2.045, 0.353], [3.251, 8.603, 2.975], [1.514, 3.13, 6.626], [1.318, 2.193, 10.918], [6.351, 1.754, 3.3], [3.984, 1.132, 7.183], [9.401, 10.431, 9.861], [8.433, 0.27, 1.033], [5.688, 7.891, 4.315], [3.312, 2.809, 9.079], [5.561, 4.592, 1.308], [6.725, 9.593, 6.324], [3.89, 9.934, 5.427], [5.431, 4.262, 4.298], [8.167, 2.806, 7.649]]}}, "run_times": ["tight r²SCAN relaxation in our DFT code, 6 runs (100 atoms): 19 to 34 s each on 16 vCPUs (AMD EPYC).", "r²SCAN relaxations in our DFT code at a strain of each sign, 16 runs (100 atoms): 49 to 176 s each on 16 vCPUs (AMD EPYC, Intel Xeon)."]}